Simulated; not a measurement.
{"formula": "Cs2Na2P2Se6", "space_group": "C2/m", "property": "electric field gradients and quadrupole couplings", "method": {"name": "r²SCAN+rVV10", "program": "dft", "known_error": "In our tests on 74 crystals, 83 quadrupole couplings of various elements lay typically 10% from the measured ones, and within 25% four times in five, though small ones can be far off."}, "notes": ["The gradients are for atoms at rest. Vzz is the tensor's principal value of largest size. A coupling is the size of eQVzz/h, for the isotope's tabulated quadrupole moment Q (Stone, IAEA, INDC(NDS)-0833, 2021). A site's number counts its element's sites in the structure's order.", "The remaining notes are on the crystal's structure and ground state.", "The gap in r²SCAN+rVV10 is typically 20 to 30% too narrow, by our tests."], "caution": "Some of these results are doubtful; see the notes after them.", "values": {"sites": {"Cs": {"Vzz_1e21_V_per_m2": 8.61, "asymmetry": 0.28, "isotope": "133Cs", "quadrupole_coupling_size_MHz": 0.714, "highest_NQR_line_MHz": 0.152}, "Na": {"Vzz_1e21_V_per_m2": -1.58, "asymmetry": 0.89, "Vzz_axis": "towards a neighbouring Se", "isotope": "23Na", "quadrupole_coupling_size_MHz": 3.97, "highest_NQR_line_MHz": 2.23}, "P": {"Vzz_1e21_V_per_m2": -0.28, "asymmetry": 0.93}, "Se1": {"Vzz_1e21_V_per_m2": 47.4, "asymmetry": 0.2}, "Se2": {"Vzz_1e21_V_per_m2": 48.5, "asymmetry": 0.15}}}, "structure": {"cell": {"a": 12.949, "b": 7.648, "c": 8.045, "beta": 98.67}, "sites": [["Cs", "4i", 0.1584, 0, 0.3628], ["Na", "4g", 0, 0.2933, 0], ["P", "4i", 0.4816, 0, 0.3559], ["Se", "4i", 0.3683, 0, 0.7404], ["Se", "8j", 0.1062, 0.2601, 0.7158]], "relaxed_in": "r²SCAN+rVV10", "starting_structure": "a calculated one from the Alexandria database"}, "ground_state": {"method": "r²SCAN+rVV10", "program": "dft", "energy_above_hull_meV_per_atom": 50, "magnetic_order": "none"}, "notes_on_the_results": {"notes": ["Where the asymmetry is near 1, Vzz's sign and axis say little."]}, "run_times": {"this_property": ["r²SCAN+rVV10 single point with electric field gradients (12 atoms, 100 k-points): 12 s on 16 vCPUs (Intel Xeon)."]}}